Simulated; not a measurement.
{"formula": "Eu4Ge4O11", "space_group": "Cmm2", "property": "magnetic ground state among collinear orders", "method": {"name": "r²SCAN", "program": "dft", "known_error": "On compounds whose moments are Eu's in our tests, it told rightly whether a magnet has a net moment or is an antiferromagnet in 40 of 65, gave a net moment to 25 of the 51 antiferromagnets, and gave moments to all 6 that have no magnetic order. Its competing phases and elements may have used any of our builds. Put on one zero, their energies agreed within 0.13 meV per atom in nine of ten, but about one magnetic run in fifty ended in another state."}, "notes": ["The moments are spins alone, and a site's is that within a sphere whose radius is about 0.4 of its atom's shortest bond.", "A label such as Eu1 counts that element's sites, in the structure's order.", "The polarisation is averaged over about 0.1 eV.", "Eu's filled 4f levels lie too high, and can add states of one spin at the Fermi level, so the polarisation may be far too large.", "r²SCAN puts Eu's filled 4f levels too high, which narrows the gap of a compound of divalent Eu or closes it, and its volume can be 5% too small.", "Without a U, r²SCAN can turn an insulating oxide or halide with moments into a metal.", "r²SCAN can choose the wrong magnetic order in a metal."], "caution": "Some of these results are doubtful; see the notes after them.", "structure": {"cell": {"a": 7.37, "b": 7.963, "c": 7.822}, "sites": [["Eu", "4e", 0, 0.2432, 0], ["Eu", "4e", 0, 0.2469, 0.4984], ["Ge", "4d", 0.2514, 0, 0.7494], ["Ge", "4d", 0.2619, 0, 0.2511], ["O", "2a", 0, 0, 0.215], ["O", "2a", 0, 0, 0.8019], ["O", "2b", 0, 0.5, 0.6927], ["O", "4c", 0.25, 0.25, 0.2509], ["O", "4c", 0.25, 0.25, 0.7494], ["O", "4d", 0.2021, 0, 0.5178], ["O", "4d", 0.2936, 0, 0.9828]], "relaxed_in": "r²SCAN", "starting_structure": "a calculated one from the Open Quantum Materials Database"}, "values": {"magnetic_order": "ferromagnetic", "kind_of_order_is_decided_in_this_method": false, "net_moment_μB_per_formula_unit": 26.68, "magnetisation_T": 1.35, "site_moments_μB": {"Eu1": 6.52, "Eu2": 6.53, "O4": -0.04}, "spin_polarisation_at_fermi_level_percent": 95, "list_of_orders": [{"order": "parallel spins", "energy_meV_per_magnetic_atom": 0}, {"order": "spins opposed in none of the Eu2–Eu2 pairs at 3.69 Å, none of the Eu1–Eu2 pairs at 3.90 Å, all at 3.92 Å, none at 5.36 Å, all at 5.38 Å and none at 5.52 Å", "energy_meV_per_magnetic_atom": 3.3}, {"order": "spins opposed in none of the Eu2–Eu2 pairs at 3.69 Å, all of the Eu1–Eu2 pairs at 3.90 Å, none at 3.92 Å, all at 5.36 Å, none at 5.38 Å and all at 5.52 Å", "energy_meV_per_magnetic_atom": 3.3}]}, "ground_state": {"method": "r²SCAN", "program": "dft", "energy_above_hull_meV_per_atom": 149}, "notes_on_the_results": {"notes": ["By their coarse meshes of k-points, the list's energies can be several meV off.", "The crystal's relaxation began in space group P1 with 19 atoms in the primitive cell, and ended within 0.03 Å of the higher symmetry of space group Cmm2.", "The magnetic order is undecided, since the lowest states are too close to rank with confidence. One of them has opposed spins and no net moment, and the values are for another. The pairs that O bridges at over 140° are Eu–O–Eu at 5.36 to 5.65 Å (167 to 179°).", "This is the lowest state found from 26 collinear starts. The list's distances and energies, per Eu, are from rougher runs with fewer k-points, on the structure relaxed from parallel spins. With the two compared states relaxed and with the full k-points, the best other state of short period (spins opposed in all of the Eu2–Eu2 pairs at 3.69 Å, all of Eu1–Eu2 at 3.90 Å, all at 3.92 Å, none at 5.36 Å, none at 5.38 Å and none at 5.52 Å) lies 3.4 meV per Eu higher. An order that turns over less often, as with two layers up and two down, or unevenly, as with one spin in four, lies closer to parallel spins, at +2.9 meV per Eu with the full k-points, but isn't counted as the best other state. The list leaves out further states, from +3.8 up."]}}